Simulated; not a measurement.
{"formula": "Cu2SnS3", "space_group": "Cc", "property": "relaxed structure and ground state", "method": {"name": "vdW-DF3-opt2", "program": "VASP 6.6.1", "in_general": "The crystal is relaxed with density functional theory in VASP, a plane-wave PAW code, using vdW-DF3-opt2, a nonlocal van der Waals functional, with spin. DFT starts from a learned potential's guess (PET-MAD or PET-OMat) where that lies near the starting structure, and from the starting structure too where the guess goes far. A few collinear magnetic orders are tried wherever a moment survives, and the relaxation keeps the starting symmetry unless such an order lowers it. All this is at 0 K, for perfectly ordered crystals, without zero-point energy, spin–orbit coupling or a Hubbard U. VASP gives the energies, forces and stresses, and our own optimiser moves the atoms and the cell, with the stress corrected for the finite cutoff."}, "structure": {"cell": {"a": 6.659, "b": 11.531, "c": 6.689, "beta": 109.68}, "sites": [["Cu", "4a", 0, 0.081, 0], ["Cu", "4a", 0.0113, 0.248, 0.4998], ["Sn", "4a", 0.0213, 0.407, 0.0172], ["S", "4a", 0.3698, 0.0919, 0.1152], ["S", "4a", 0.376, 0.2625, 0.637], ["S", "4a", 0.4097, 0.4151, 0.1368]], "relaxed_in": "vdW-DF3-opt2", "starting_structure": "a measured one from the Crystallography Open Database", "before_relaxation": {"space_group": "Cc", "cell": {"a": 6.656, "b": 11.525, "c": 6.658, "beta": 109.51}, "sites": [["Cu", "4a", 0, 0.0832, 0], ["Cu", "4a", 0.0045, 0.2475, 0.4996], ["Sn", "4a", 0.007, 0.4147, 0.0023], ["S", "4a", 0.3563, 0.0905, 0.0967], ["S", "4a", 0.3751, 0.2679, 0.6327], ["S", "4a", 0.4043, 0.4104, 0.1094]]}}, "values": {"volume_Å3_per_atom": 20.15, "density_g_per_cm3": 4.7, "formation_energy_eV_per_atom": -0.375, "band_gap_eV": 0.0, "magnetic_order": "none"}, "measured": ["Measured at an unlisted temperature: a = 6.656 Å, b = 11.525 Å, c = 6.658 Å and β = 109.51° (Kumar et al., Journal of Materials Chemistry A, 2021; COD 7246217). The relaxed volume is 0.5% larger. In the measured cell, the relaxed fractional coordinates put every atom within 0.13 Å of its measured place."], "notes_on_the_results": {"notes": ["Relaxed Cu₂SnS₃: space group Cc, 12 atoms in the primitive cell, 20.15 Å³ per atom, 4.70 g/cm³", "Neighbours: Cu1 has 4 S (1 at 2.29, 2 at 2.30 and 1 at 2.32 Å) [CuS₄ tetrahedron, angles 103 to 115°]. Cu2 has 4 S (3 at 2.29 and 1 at 2.32 Å) [CuS₄ tetrahedron, angles 108 to 114°]. Sn has 4 S at 2.43 to 2.54 Å [SnS₄ tetrahedron, angles 103 to 115°]. S1 has 2 Cu at 2.32 Å and 2 Sn at 2.53 and 2.54 Å. S2 has 3 Cu (2 at 2.29 and 1 at 2.30 Å) and 1 Sn at 2.43 Å. S3 has 3 Cu (2 at 2.29 and 1 at 2.30 Å) and 1 Sn at 2.44 Å. The shortest Cu–Sn distance is 3.70 Å, Cu–Cu 3.79 Å and Sn–Sn 3.97 Å.", "Formation energy: −0.375 eV per atom, from fcc Cu (space group Fm-3m), white Sn (space group I4_1/amd; vdW-DF3-opt2 puts this form 13 meV per atom lower than grey Sn) and orthorhombic S₈ (space group Fddd).", "Magnetism: no moments. No lower state came from starting with parallel spins.", "Band gap (vdW-DF3-opt2): none, or under 0.05 eV, as the valence and conduction bands touch or nearly do. They are at most 0.03 eV apart, and the search goes no further. The density of states at the Fermi level, averaged over about 0.1 eV, is 0.03 per eV per atom."]}, "run_times": {"this_calculation": ["VASP, vdW-DF3-opt2 single point, 5 runs (12 atoms): from 60 s (3×3×3 k-mesh, spin-polarised, light settings) to 3.7 min (192 k-points) on 16 vCPUs, summing to 11 min.", "The learned potential PET-OMat, finite-difference Hessian to precondition DFT's relaxation (12 atoms): 11 s on 4 vCPUs (AMD EPYC).", "VASP, vdW-DF3-opt2 relaxation (12 atoms, 84 k-points, 3 steps): 4.2 min on 16 vCPUs (AMD EPYC).", "VASP, vdW-DF3-opt2 single point with band energies (12 atoms, 192 k-points, bands at 703 k-points): 10 min on 16 vCPUs (AMD EPYC).", "Together these used 6.8 vCPU-hours."]}}